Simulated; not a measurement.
{"formula": "TiCoNiSi", "space_group": "F-43m", "property": "plasma frequency and Fermi velocity", "method": {"name": "r²SCAN", "program": "The DFT code and BoltzTraP2 26.3.1", "known_error": "In our tests on 28 metals, its plasma frequencies missed the measured ones by 13% in the median and were mostly too high, most of all in the magnets Fe and FeSn, at 1.7 and 2.6 times the measured."}, "notes": ["BoltzTraP2 interpolated the bands from 1513 irreducible k-points. The sums over the Fermi surface are at 300 K, without spin–orbit coupling, averaged over magnetic domains. The plasma frequency is Drude's, unscreened. All electrons are taken to have one mean free path λ, which isn't calculated. Correlations that make electrons heavier are left out.", "These are the figures of the magnetic order that is given, and can change much with that order.", "The remaining notes are on the crystal's structure and ground state.", "r²SCAN puts the magnetic metals Cr, Fe and Co too low in energy beside many of their compounds, so one that has been made can seem unstable, most of all where that element is among its competing phases.", "r²SCAN can give a metal moments that are too large, or that the real one lacks, and can choose the wrong order."], "caution": "The crystal's structure or ground state is in some doubt; see the notes after the results.", "values": {"plasma_frequency_eV": 1.16, "rms_fermi_velocity_1e5_m_per_s": 1.27, "resistivity_times_mean_free_path_1e-16_ohm_m2": 56.3}, "structure": {"cell": {"a": 5.741}, "sites": [["Ti", "4a", 0, 0, 0], ["Co", "4c", 0.25, 0.25, 0.25], ["Ni", "4d", 0.75, 0.75, 0.75], ["Si", "4b", 0.5, 0.5, 0.5]], "relaxed_in": "r²SCAN", "starting_structure": "a calculated one from the Open Quantum Materials Database"}, "ground_state": {"method": "r²SCAN", "program": "dft", "energy_above_hull_meV_per_atom": 116, "magnetic_order": "antiferromagnetic"}, "notes_on_the_results": {"notes": ["On their own k-mesh, these sums have 0.38 states per eV and atom at the Fermi level.", "The remaining notes are on the crystal's structure and ground state.", "In its magnetic order, a distortion strains the crystal by up to 0.7% and shifts atoms by up to 0.04 Å, which is averaged out in the structure that is given."]}, "run_times": {"this_property": ["r²SCAN single point with band energies, 8 runs (8 atoms, 864 k-points, spin-polarised): from 13 s (bands at 98 k-points) to 33 s (bands at 756 k-points) on 16 vCPUs (AMD EPYC), summing to 3.4 min.", "BoltzTraP2, band interpolation and Boltzmann transport, 4 runs (8 atoms, 6 bands): from 4 s (98 irreducible k-points) to 17 s (1,513 irreducible k-points) on 4 vCPUs (Intel Xeon), summing to 31 s.", "Together these used 56 vCPU-minutes."]}}